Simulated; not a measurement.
{"formula": "Rb2NaAlP2", "space_group": "Ibam", "property": "electric field gradients and quadrupole couplings", "method": {"name": "r²SCAN+rVV10", "program": "dft", "known_error": "In our tests on 74 crystals, 83 quadrupole couplings of various elements lay typically 10% from the measured ones, and within 25% four times in five, though small ones can be far off."}, "notes": ["The gradients are for atoms at rest. Vzz is the tensor's principal value of largest size. A coupling is the size of eQVzz/h, for the isotope's tabulated quadrupole moment Q (Stone, IAEA, INDC(NDS)-0833, 2021).", "The remaining notes are on the crystal's structure and ground state.", "The gap in r²SCAN+rVV10 is typically 20 to 30% too narrow, by our tests."], "caution": "Some of these results are doubtful; see the notes after them.", "structure": {"cell": {"a": 6.639, "b": 15.108, "c": 6.325}, "sites": [["Rb", "8j", 0.23, 0.1763, 0], ["Na", "4a", 0, 0, 0.25], ["Al", "4b", 0.5, 0, 0.25], ["P", "8j", 0.198, 0.413, 0]], "relaxed_in": "r²SCAN+rVV10", "starting_structure": "a calculated one, made by putting other elements into a structure from the Materials Project or the Crystallography Open Database and relaxing it with the learned potential PET-OMat"}, "values": {"sites": {"Rb": {"Vzz_1e21_V_per_m2": -3.14, "asymmetry": 0.46, "isotope": "87Rb", "quadrupole_coupling_size_MHz": 10.1, "highest_NQR_line_MHz": 5.24}, "Na": {"Vzz_1e21_V_per_m2": 1.32, "asymmetry": 0.67, "isotope": "23Na", "quadrupole_coupling_size_MHz": 3.31, "highest_NQR_line_MHz": 1.77}, "Al": {"Vzz_1e21_V_per_m2": -0.169, "asymmetry": 0.93, "Vzz_axis": "along c", "isotope": "27Al", "quadrupole_coupling_size_MHz": 0.6, "highest_NQR_line_MHz": 0.161}, "P": {"Vzz_1e21_V_per_m2": -2.78, "asymmetry": 0.12}}}, "ground_state": {"method": "r²SCAN+rVV10", "program": "dft", "energy_above_hull_meV_per_atom": 0, "magnetic_order": "none"}, "notes_on_the_results": {"notes": ["By Löwdin's projections, Al's p orbital along the axis of Vzz holds 0.58 electrons, and the two across it 0.67 each on average. These counts move charge from anions to cations, so they compare only between sites with like neighbours, and to about 0.03 electron. In our tests an imbalance of under 0.2 electron followed the gradient poorly.", "Where the asymmetry is near 1, Vzz's sign and axis say little."]}, "run_times": {"this_property": ["r²SCAN+rVV10 single point with electric field gradients (12 atoms, 120 k-points): 19 s on 4 vCPUs (Intel Xeon).", "r²SCAN+rVV10 single point (12 atoms, 120 k-points): 32 s on 4 vCPUs (Intel Xeon).", "Together these used 3.4 vCPU-minutes."]}}